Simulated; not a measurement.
{"formula": "VMoPd4", "space_group": "Pmmm", "property": "plasma frequency and Fermi velocity", "method": {"name": "r²SCAN", "program": "The DFT code and BoltzTraP2 26.3.1", "known_error": "In our tests on 28 metals, its plasma frequencies missed the measured ones by 13% in the median and were mostly too high, most of all in the magnets Fe and FeSn, at 1.7 and 2.6 times the measured."}, "notes": ["BoltzTraP2 interpolated the bands from 5117 irreducible k-points. The sums over the Fermi surface are at 300 K, without spin–orbit coupling. The plasma frequency is Drude's, unscreened. All electrons are taken to have one mean free path λ, which isn't calculated. Correlations that make electrons heavier are left out.", "These are the figures of the magnetic order that is given, and can change much with that order.", "The remaining notes are on the crystal's structure and ground state.", "r²SCAN can give a metal moments that are too large, or that the real one lacks, and can choose the wrong order."], "values": {"plasma_frequency_eV": 3.57, "rms_fermi_velocity_1e5_m_per_s": 3.34, "resistivity_times_mean_free_path_1e-16_ohm_m2": 14.1, "lowest_plasma_frequency_eV": 2.56, "highest_plasma_frequency_eV": 4.33, "resistivity_times_mean_free_path_along_best_axis_1e-16_ohm_m2": 10.1, "resistivity_times_mean_free_path_along_worst_axis_1e-16_ohm_m2": 26.3}, "structure": {"cell": {"a": 2.745, "b": 3.883, "c": 8.223}, "sites": [["V", "1a", 0, 0, 0], ["Mo", "1h", 0.5, 0.5, 0.5], ["Pd", "2q", 0, 0, 0.334], ["Pd", "2t", 0.5, 0.5, 0.1636]], "relaxed_in": "r²SCAN", "starting_structure": "a calculated one from the Open Quantum Materials Database"}, "ground_state": {"method": "r²SCAN", "program": "dft", "energy_above_hull_meV_per_atom": 10, "magnetic_order": "antiferromagnetic"}, "notes_on_the_results": {"notes": ["The plasma frequency is 4.33 eV along a, 3.60 along b and 2.56 along c, with a root mean square of 3.57. On their own k-mesh, these sums have 0.64 states per eV and atom at the Fermi level.", "The resistivity times λ is 10.1 × 10⁻¹⁶ Ω m² along a, 13.4 along b and 26.3 along c, with a harmonic mean of 14.1."]}, "run_times": {"this_property": ["r²SCAN single point with band energies, 49 runs (24 atoms, 384 k-points, spin-polarised): from 93 s (bands at 47 k-points) to 3.9 min (bands at 222 k-points) on 16 vCPUs, summing to 2.2 h.", "BoltzTraP2, band interpolation and Boltzmann transport, 5 runs (24 atoms, 32 bands): from 6 s (47 irreducible k-points) to 35 s (1,831 irreducible k-points) on 4 vCPUs (AMD EPYC), summing to 65 s.", "BoltzTraP2, band interpolation and Boltzmann transport (24 atoms, 32 bands, 5,117 irreducible k-points): 1.8 min on 32 vCPUs (AMD EPYC).", "Together these used 36 vCPU-hours."]}}